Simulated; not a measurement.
{"formula": "Ga4Sn", "space_group": "I4/mmm", "property": "Bader charges", "method": {"name": "r²SCAN, with Bader's analysis of the density", "program": "our DFT code", "known_error": "In our tests on over 100 crystals, our DFT code's and VASP's mean charges of an element differed by 0.01 e in the median, and by about 0.3 e at most, in perchlorates, where our DFT code's match a calculation with all the electrons."}, "notes": ["Sites are numbered by element in the order of the structure's list, and are given only where an element's atoms differ by 0.05 e or more.", "A Bader charge is not an oxidation state: in a salt it's usually smaller, and in an alloy it also counts how the atoms share the space.", "Our own script averages the atoms' charges, and gives any maximum of the density on a bond between two like atoms of a non-metal or metalloid to those atoms.", "Electrons between the atoms, as in an electride, count as an atom's unless the density has a maximum there.", "The values leave out spin–orbit coupling.", "The remaining notes are on the crystal's structure and ground state.", "r²SCAN puts grey tin, the reference for Sn, about 0.1 eV per atom too far below white tin, the metal (against the real difference in Mehl et al., arXiv:2010.07168). So a metal's formation energy can be about 0.1 eV too high for each Sn atom, as our fit to measured intermetallics also finds, with a wide scatter. That changes its energy above the hull only where elemental Sn is a competing phase."], "structure": {"cell": {"a": 4.289, "c": 11.085}, "sites": [["Ga", "4d", 0, 0.5, 0.25], ["Ga", "4e", 0, 0, 0.3893], ["Sn", "2a", 0, 0, 0]], "relaxed_in": "r²SCAN", "starting_structure": "a calculated one from the Alexandria database"}, "values": {"mean_charges_e": {"Ga": -0.08, "Sn": 0.32}, "charges_of_unlike_sites_e": {"Ga1": 0.03, "Ga2": -0.18}, "mean_basin_volumes_Å3": {"Ga": 18.8, "Sn": 26.8}}, "ground_state": {"method": "r²SCAN", "program": "our DFT code", "energy_above_hull_meV_per_atom": 133, "magnetic_order": "none"}, "run_times": {"this_property": ["Our DFT code, r²SCAN single point with Bader charges (5 atoms, 864 k-points): 17 s on 4 vCPUs (Intel Xeon)."]}}